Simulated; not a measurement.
{"formula": "InCr5S8", "space_group": "P1", "property": "orbital make-up of the electronic states", "method": {"name": "r²SCAN, with Löwdin's projections of the states", "program": "our DFT code", "known_error": "In our tests on 61 crystals, our DFT code and VASP agreed within 0.05 eV on a centre and 1 point on a share nine times in ten, but another choice of orbitals often changes a share by 10 to 60% of itself, and typically moves a centre by 0.1 eV, or by 0.3 for an early metal's d and 0.7 for a metal's p."}, "notes": ["Our DFT code projects the states on free atoms' orbitals, made orthogonal by Löwdin's method, and our own script averages over energy, so counts and shares are approximate.", "A shell's centre is the mean energy of the middle 80% of its filled states, over all its element's atoms, and its marks are the means around their 10% and 90% points. Its count includes its share of the bonds, so a formally empty shell has one too.", "Energies are from the valence-band top, and states are counted down to −17 eV. A shell may have gaps between its marks, so its centre is a mean and needn't be a level. Weight in a distant band can pull a mark far out, and the centre too.", "The shares of the highest filled and the lowest empty state are means over any states that are degenerate with them. Those within 0.3 eV can differ, since a flatter band nearby can outweigh that state.", "The rest of the states lies in shells that aren't named, such as most elements' outer s, or in no orbital, as between the atoms. Most metals' empty p shells aren't projected on, so their neighbours' counts and shares take in part of that weight.", "These states are calculated without spin–orbit coupling, which would split In 5p.", "The remaining notes are on the crystal's structure and ground state.", "r²SCAN can choose the wrong magnetic order, or give one to a crystal that really has none."], "caution": "The crystal's structure or ground state is in some doubt; see the notes after the results.", "values": {"filled_shells": {"In 5s": {"electrons_per_atom": 1.7, "centre_eV": -2.97, "lower_mark_eV": -5.5, "upper_mark_eV": -0.3}, "In 5p": {"electrons_per_atom": 1.1, "centre_eV": null, "lower_mark_eV": null, "upper_mark_eV": -0.5}, "Cr 3d": {"electrons_per_atom": 4.7, "centre_eV": -2.14, "lower_mark_eV": -5.4, "upper_mark_eV": -0.5}, "S 3p": {"electrons_per_atom": 4.6, "centre_eV": -2.97, "lower_mark_eV": -5.1, "upper_mark_eV": -0.7}}, "shares_within_0.3_eV_of_the_valence_band_top_percent": {"S 3p": 55, "Cr 3d": 34, "In 5s": 6, "In 5p": 2, "the rest": 3}, "shares_within_0.3_eV_of_the_conduction_band_bottom_percent": {"Cr 3d": 61, "S 3p": 18, "In 5p": 11, "In 5s": 1, "the rest": 9}, "shares_of_the_highest_filled_state_percent": {"S 3p": 45, "Cr 3d": 37, "In 5s": 12, "In 5p": 2, "the rest": 3}, "shares_of_the_lowest_empty_state_percent": {"In 5p": 41, "Cr 3d": 36, "S 3p": 10, "In 5s": 3, "the rest": 10}}, "structure": {"cell": {"a": 3.415, "b": 8.715, "c": 9.117, "alpha": 75.19, "beta": 79.32, "gamma": 89.78}, "sites": [["In", "1a", 0, 0, 0], ["Cr", "1a", 0.2699, 0.4996, 0.9998], ["Cr", "1a", 0.5504, 0.1656, 0.411], ["Cr", "1a", 0.5953, 0.5172, 0.3166], ["Cr", "1a", 0.9054, 0.482, 0.6835], ["Cr", "1a", 0.9489, 0.8335, 0.589], ["S", "1a", 0.0134, 0.3421, 0.4802], ["S", "1a", 0.086, 0.0107, 0.3397], ["S", "1a", 0.1656, 0.6711, 0.1706], ["S", "1a", 0.3355, 0.3279, 0.8293], ["S", "1a", 0.4127, 0.9886, 0.6603], ["S", "1a", 0.486, 0.657, 0.5198], ["S", "1a", 0.6924, 0.3446, 0.1524], ["S", "1a", 0.8405, 0.6546, 0.8474]], "relaxed_in": "r²SCAN", "starting_structure": "a calculated one from the Materials Project"}, "ground_state": {"method": "r²SCAN", "program": "our DFT code", "energy_above_hull_meV_per_atom": 0, "magnetic_order": "antiferromagnetic"}, "notes_on_the_results": {"notes": ["Part of In 5p lies far down, among the s bands, which pull its lower mark down to −12.6 eV, and can pull its centre too, which comes out at −4.00 eV, so neither is given as a value.", "The remaining notes are on the crystal's structure and ground state.", "The crystal's structure is within 0.1 Å of space group C2.", "The crystal's relaxation began in space group Cm with 14 atoms in the primitive cell, and didn't keep that symmetry.", "In rougher runs, whose k-points may differ, another magnetic order lies only 1.4 meV per Cr above the one that is given, and has a gap in r²SCAN that is about 0.4 eV narrower.", "Without a U, the gap in r²SCAN of a compound with moments on an open d shell can be several times too narrow."]}, "run_times": {"this_property": ["Our DFT code, r²SCAN single point with density of states (28 atoms, 36 k-points, 441-point k-mesh for the density of states, spin-polarised): 19 min on 16 vCPUs (AMD EPYC)."]}}